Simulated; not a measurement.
{"formula": "CaVO3", "space_group": "Pnma", "property": "magnetic ground state among collinear orders", "method": {"name": "r²SCAN", "program": "dft", "known_error": "On oxides and halides that come out as metals without a U in our tests, it told rightly whether a magnet has a net moment or is an antiferromagnet in 25 of 44, and gave moments to 32 of 38 that have no magnetic order."}, "notes": ["The moments are spins alone, and a site's is that within a sphere whose radius is about 0.4 of its atom's shortest bond.", "The polarisation is averaged over about 0.1 eV.", "Without a U, r²SCAN can turn an insulating oxide or halide with moments into a metal.", "r²SCAN can give a metal moments that are too large, or that the real one lacks, and can choose the wrong order."], "caution": "Some of these results are doubtful; see the notes after them.", "structure": {"cell": {"a": 5.348, "b": 7.514, "c": 5.306}, "sites": [["Ca", "4c", 0.0349, 0.25, 0.4928], ["V", "4a", 0, 0, 0], ["O", "4c", 0.4865, 0.25, 0.5667], ["O", "8d", 0.2184, 0.5346, 0.7124]], "relaxed_in": "r²SCAN", "starting_structure": "a calculated one from the Materials Project"}, "values": {"magnetic_order": "ferromagnetic", "kind_of_order_is_decided_in_this_method": false, "net_moment_μB_per_formula_unit": 1.0, "magnetisation_T": 0.22, "site_moments_μB": {"V": 0.81}, "spin_polarisation_at_fermi_level_percent": 100, "whole_band_gap_of_the_insulating_spin_eV": 2.68, "list_of_orders": [{"order": "parallel spins", "energy_meV_per_magnetic_atom": 0}, {"order": "spins opposed in 1/6 of the V–V pairs at 3.76 Å and 2/5 at 5.32 Å", "energy_meV_per_magnetic_atom": 5.3}, {"order": "spins opposed in 1/3 of the V–V pairs at 3.76 Å and 4/5 at 5.32 Å", "energy_meV_per_magnetic_atom": 16.7}, {"order": "spins opposed in 1/3 of the V–V pairs at 3.76 Å and half at 5.32 Å", "energy_meV_per_magnetic_atom": 17.2}, {"order": "spins opposed in all of the V–V pairs at 3.76 Å and none at 5.32 Å (0.5 μB on V)", "energy_meV_per_magnetic_atom": 72}]}, "measured": ["Measurements find no magnetic order (quoted by Varignon et al., Nature Communications, 2019)."], "ground_state": {"method": "r²SCAN", "program": "dft", "energy_above_hull_meV_per_atom": 0}, "notes_on_the_results": {"notes": ["By their coarse meshes of k-points, the list's energies can be several meV off.", "In r²SCAN+U the crystal comes out antiferromagnetic instead.", "Learned potentials relaxed some other structures of this formula and put them higher, and DFT didn't calculate them, so one may still be lower.", "The magnetic order is undecided, since the lowest states are too close to rank with confidence. One of them has a net moment of 0.2 μB per formula unit, and the values are for another. The pairs that O bridges at over 140° are V–O–V at 3.76 Å (158°).", "This is the lowest state found from 18 collinear starts. The list's distances and energies, per V, are from rougher runs with fewer k-points, on the structure relaxed from parallel spins. With the two compared states relaxed and with the full k-points, the best other state lies 3.6 meV per V higher. The list leaves out further states, from +17.2 up.", "It is a half-metal, with its gap in the minority spin."]}}